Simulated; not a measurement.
{"formula": "TlOs(SO4)2", "space_group": "C2/m", "property": "refractive index and optical absorption", "method": {"name": "r²SCAN by independent particles, moved to HSE06's gap, without excitons, local fields, phonons or spin–orbit coupling", "program": "dft", "known_error": "We have no test on magnets, and in our tests on 54 other crystals with direct gaps over 1.2 eV, it missed the refractive index measured below the gap by 3% on average."}, "notes": ["Spin–orbit coupling, which is left out, may change the gap and this spectrum.", "The onsets share the error of HSE06's gap. In our one test on a magnet of a 4d or 5d metal HSE06's gap was about 2 eV wider than the measured one, and in 44 magnetic insulators of 3d metals it missed by 0.7 eV on average.", "The remaining notes are on the crystal's structure and ground state.", "The magnetic orders were compared without spin–orbit coupling, which is strong on Os, and can change which is lowest.", "r²SCAN can choose the wrong magnetic order, or give one to a crystal that really has none."], "caution": "Some of these results are doubtful; see the notes after them.", "structure": {"cell": {"a": 8.133, "b": 5.194, "c": 8.259, "beta": 95.51}, "sites": [["Tl", "2a", 0, 0, 0], ["Os", "2c", 0, 0, 0.5], ["S", "4i", 0.3796, 0, 0.6914], ["O", "4i", 0.255, 0, 0.5504], ["O", "4i", 0.3187, 0, 0.8503], ["O", "8j", 0.0092, 0.2683, 0.3204]], "relaxed_in": "r²SCAN", "starting_structure": "a calculated one from the Alexandria database"}, "values": {"refractive_index_at_long_wavelengths": 1.83, "electronic_permittivity": 3.35, "refractive_index_at_589_nm": 1.89, "refractive_index_at_589_nm_by_polarisation": {"perpendicular to the bc plane": 1.8, "along c": 1.87, "along b": 1.99}, "birefringence_at_long_wavelengths": 0.113, "birefringence_at_589_nm": 0.183, "abbe_number": null, "onset_of_direct_absorption_at_1_per_μm_eV": 2.57, "onset_above_band_gap_eV": 0.32, "onset_of_direct_absorption_at_10_per_μm_eV": 3.23, "direct_absorption_at_589_nm_per_μm": 0, "efficiency_of_an_ideal_solar_cell_0.5_μm_thick_by_direct_absorption_percent": 7.0}, "ground_state": {"method": "r²SCAN", "program": "dft", "energy_above_hull_meV_per_atom": 39, "magnetic_order": "antiferromagnetic"}, "notes_on_the_results": {"notes": ["Every transition is moved up by 1.40 eV, which makes the least direct gap 2.24 eV, as in HSE06. That is also its band gap.", "The transition across r²SCAN's least direct gap is forbidden or nearly so: its Kane energy 2|p|²/m is under 0.01 eV. No transition at that point up to 3.0 eV higher has a mean Kane energy of 1 eV.", "Direct absorption that is under 1 per μm, but can still matter in a thick piece, begins at the least direct gap of 2.24 eV.", "The polarisations' onsets lie close together: their spread, from where one reaches 1 per μm to where all do, is 0.07 eV.", "Up to 9 eV, the mean ε₂, smoothed by 0.1 eV, has peaks of 1.5 at 3.3 eV, 2.0 at 5.5 eV and 3.2 at 8.2 eV.", "The mean index rises by 0.1259 from 656 to 486 nm, for an Abbe number of 7.1, which doesn't count, since the crystal absorbs at or near those wavelengths.", "Sunlight (AM1.5G) offers 9.9 mA/cm² above the band gap of 2.24 eV, of which a film 500 nm thick on a mirror, with no reflection at its front, absorbs 4.0. With only the radiative loss of a perfect absorber with that gap, a film's efficiency would be 7.0%. That is as uncertain as the absorption near the edge.", "The shift exceeds the gap that it corrects, so the strength of the absorption near the edge is uncertain. Where that absorption is strong, the index is uncertain too, even at long wavelengths. In a magnet one shift for all transitions is crude, and those within an ion's own shell, which colour many such crystals, are missing. With Tl, spin–orbit coupling could lower the edge by anything from almost nothing to about 1.2 eV, and no value from this spectrum is corrected for that. If p, d or f levels of Tl and Os form a band edge, spin–orbit coupling mixes them, which can brighten a weak or forbidden transition, though not one that parity forbids.", "The remaining notes are on the crystal's structure and ground state.", "Without a U, the gap in r²SCAN of a compound with moments on an open d shell can be several times too narrow."]}, "run_times": {"this_property": ["HSE06 single point (24 atoms, 32 k-points, spin-polarised): 64 s on 16 vCPUs (Intel Xeon).", "r²SCAN single point with independent-particle optics (24 atoms, 128 k-points, 173 bands, k·p interpolation between the k-points, spin-polarised): 1.8 min on 16 vCPUs (Intel Xeon).", "r²SCAN single point with independent-particle optics (24 atoms, 128 k-points, 1 k-point for the optics, 42 empty bands, spin-polarised): 95 s on 16 vCPUs (Intel Xeon).", "Together these used 72 vCPU-minutes."]}}